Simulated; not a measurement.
{"fragment": "H2", "formula": "H2", "covered_by": "Cl*, 6 in the cell, or 5.3 a nm²", "face": "Mo(110)", "about": "Part of a network of reactions for the thermal atomic layer deposition of Mo on itself. The slab was cut from the crystal at rev-vdW-DF2's lattice (a = 3.149 Å), and is 6.7 Å thick, with its lowest 50% of atoms held. In rev-vdW-DF2's tests of this slab with Cl, CO and an adatom, a finer k-mesh than the energies' moved an energy of adsorption by up to 0.03 eV (1.5%), a wider cell (where the site was the same) by 0.02 eV (0.8%), and more held layers by 0.02 eV (0.9%), where the percentages are of those energies' mean size. ", "method": "Plane-wave PAW DFT in our DFT code. rev-vdW-DF2 made the structures and vibrations, from starts that learned potentials proposed, and r²SCAN+rVV10, optB88-vdW and RPBE are single points on those structures. optB88-vdW is close kin to rev-vdW-DF2, so their agreement shows little. RPBE has no dispersion, so it binds large fragments too weakly, to the slab and to each other. A star marks what is adsorbed. Energies are electronic, with no zero-point energy unless they say so. PET-MAD ran with D3 dispersion. The slab is Mo64, with its lowest 32 atoms held, in a cell of 1.12 nm² by 22.5 Å, with a dipole correction. Its k-mesh is 2×2 shifted for structures and 3×3 for energies, which are extrapolated from a Gaussian smearing of 0.2 eV. Each energy had a search for lower electronic states. rev-vdW-DF2's also tested for a magnet, and the other methods have spin only where it found one. In a bond or a structure the slab's atoms are marked (s) and the layer's (l), and z is from the slab's highest atom under the layer alone. Atoms count as bonded within 1.22 times the sum of their covalent radii plus 0.1 Å, and hollows of different stacking aren't told apart. Wavenumbers are with the slab held still, so by the reduced mass the stretch of a bond to one of its atoms is too low, by up to about half where that atom is much the lighter. The layer is held still too, so the stretch of a heavy atom's bond to one of its light atoms can be several times too low. The layer's copies are spectators, and whatever the equation names is added to them. Every structure has that same count, which stay whole on the slab but are arranged anew, and its energy is taken against the layer alone, as its own search arranged it, which needn't be the lowest way. What is added can squeeze the spectators into the rest of a small cell, which can cost more than on a wide face at this coverage. Only a metal atom that is added, bare or in a complex, may bond to spectators, and not if one of its ligands is their like. Any other bond to one counts as another species, and so as another step. Whether such a layer would form, or last at a process's temperature, isn't tested here.", "the_layer_alone_in_rev-vdW-DF2": {"copies_by_their_bonds": {"Cl to 3 Mo": 6}}, "known_errors": ["Against 9 binding energies of H, O and small molecules on Ru, Rh and Ir, derived from measurements, the mean absolute error was 0.33 eV (29% of the mean size) in rev-vdW-DF2, 0.49 (43%) in r²SCAN+rVV10, 0.33 (29%) in optB88-vdW and 0.29 (25%) in RPBE. In rev-vdW-DF2, all of them were too strong. RPBE's error is mostly that of NH₃ and two alkanes, which it binds too weakly or not at all. In rev-vdW-DF2, 7 differences between them of over 0.2 eV (0.61 on average) were 25% off, and 100% had the right sign. So rev-vdW-DF2 missed our pass mark (0.2 eV and 25%, with differences under 50% off and 85% right in sign). Trends between faces are barely tested. No measured case had a halogen, a precursor or a large ligand, or was on Mo or a compound.", "That check is of clean faces. Among spectators only two values were checked, water's binding among O on Ru and CO's barrier to burning among O on Rh (with 0.44 of a layer, against the measured 0.5), and the mean absolute error was 0.18 eV (20% of the mean size) in rev-vdW-DF2, 0.33 (37%) in r²SCAN+rVV10, 0.18 (21%) in optB88-vdW and 0.27 (30%) in RPBE. These are too few for a pass.", "A lower arrangement may exist. A fragment that is no step's reactant has seldom had such a start.", "Of 161 random states and tops on covered faces, a search twice as long from another seed found one lower by over 0.1 eV for 29 (18%), by 1.12 eV at most, and only a higher one for 25. It found one for 1 of the 2 that had none.", "In 14 random cases with no spin in the narrower cells, VASP's r²SCAN+rVV10 gave the saddles' heights over their two ends within 0.008 eV of this program's on average (1.0% of their mean size), and 0.04 eV at worst."], "search": "The learned potential PET-MAD relaxed 56 starts, and then 32 changes to the lowest. The starts brought the free molecule down onto the layer or into a hole in it, or took its poses from the clean face, so a lower form may lie behind a barrier. Some were set aside, as it left the surface (6 starts); it broke up (1 start). Another learned potential relaxed the lowest again. DFT relaxed 5 of the proposed structures.", "reaction": "H2(g) → H2*", "its_energy_eV": {"covered": {"rev-vdW-DF2": -0.14, "r²SCAN+rVV10": -0.24, "optB88-vdW": -0.11, "RPBE": 0.13, "range": "0.37 eV, 239% of their mean size (0.13 eV without RPBE)", "signs": "differ, but only by RPBE's"}, "clean": {"rev-vdW-DF2": -0.4, "r²SCAN+rVV10": -0.49, "optB88-vdW": -0.35, "RPBE": -0.21}}, "rise_from_the_clean_face_eV": {"rev-vdW-DF2": 0.26, "r²SCAN+rVV10": 0.26, "optB88-vdW": 0.24, "RPBE": 0.34, "range": "0.10 eV, 36% of their mean size (0.02 eV without RPBE)", "signs": "agree"}, "entrance": "PET-MAD pressed the molecule through the layer onto the slab and lifted it off in several ways, and DFT relaxed only the highest point of the lowest one or two, with the height of its centre held and springs that keep its bonds from stretching far, which can raise it. A point whose layer then moved by over 0.8 Å is passed over, so the easiest way in may be lower. It lay 3.6 Å from the slab, and at 0.15 eV against the free molecule in rev-vdW-DF2. It was still 1.6 Å above the layer there, so that energy probably comes from bending the molecule or rearranging the layer, which weren't told apart. It may be a real cost of getting ready to bind, or may be the search's.", "in_rev-vdW-DF2": {"bonded": "H to 1 Mo (×2)", "bonded_on_the_clean_face": "H to 1 Mo (×2)", "bonds_to_the_slab_Å": {"H1–Mo(s)": [1.93], "H2–Mo(s)": [1.93]}, "own_bonds_Å": {"H1–H2": 0.84}, "bader_charge_e": -0.1, "bader_charges_e": {"H1": -0.06, "H2": -0.04}, "work_function_eV": {"the_layer_alone": 4.61, "with_it": 4.59}, "wavenumbers_cm-1": "206 299 374 812 1429 2861", "to_the_nearest_spectators_Å": ["H1–Cl(l) 2.84", "H2–Cl(l) 3.07", "H2–Cl(l) 3.07"], "structure_Å": "H1 0.00 0.00 1.78; H2 -0.67 0.50 1.69; Mo(s) -0.19 0.15 -0.14; Cl(l) 2.33 -1.62 1.84; Cl(l) 0.43 3.36 1.86; Cl(l) -3.00 -1.49 1.86"}, "doubts": ["Some of these results are doubtful; see the notes after them."], "notes_on_the_results": {"doubts": ["On PET-MAD 17 of 40 starts of H2* on the clean face broke up, so it may split as it lands. Its state is only the lowest that stayed whole."]}, "run_times": ["a search for a fragment's layers with the learned potential PET-MAD (80 atoms): 1,005 s on 16 vCPUs (AMD EPYC).", "anneals by molecular dynamics, and relaxations with a learned potential, and not DFT (70 atoms): 75 s on one shared H100.", "relaxations with a learned potential, and not DFT, 2 runs (70 to 72 atoms): 1 s each on one shared H100.", "rev-vdW-DF2 relaxation of a slab in our DFT code, 10 runs (70 to 72 atoms): 36 to 124 s each on 16 vCPUs (AMD EPYC).", "rev-vdW-DF2 single point on a slab in our DFT code, with a search for lower electronic states, 4 runs (70 to 72 atoms): 20 to 239 s each on 16 vCPUs (AMD EPYC).", "a search for a fragment's poses with the learned potential PET-MAD (66 atoms): 113 s on 16 vCPUs (AMD EPYC).", "a search for a fragment's poses among spectators with the learned potential PET-MAD, 2 runs (72 atoms): 174 to 221 s each on 16 vCPUs (AMD EPYC).", "r²SCAN+rVV10 single point on a slab in our DFT code, with a search for lower electronic states, 3 runs (70 to 72 atoms): 107 to 181 s each on 16 vCPUs (AMD EPYC).", "optB88-vdW single point on a slab in our DFT code, with a search for lower electronic states, 3 runs (70 to 72 atoms): 34 to 42 s each on 16 vCPUs (AMD EPYC).", "RPBE single point on a slab in our DFT code, with a search for lower electronic states, 3 runs (70 to 72 atoms): 25 to 29 s each on 16 vCPUs (AMD EPYC).", "rev-vdW-DF2 force constants of an adsorbate by finite differences in our DFT code (72 atoms): 121 s on 16 vCPUs (AMD EPYC).", "rev-vdW-DF2 relaxation with a molecule's height held in our DFT code, with the learned potential PET-MAD choosing the steps, 2 runs (72 atoms): 48 to 53 s each on 16 vCPUs (AMD EPYC)."]}